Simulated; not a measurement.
{"formula": "Y6GaBi2", "space_group": "P-62m", "property": "magnetic ground state among collinear orders", "method": {"name": "r²SCAN+rVV10", "program": "dft", "known_error": "On metals with no moment on V to Ni or in an f shell in our tests, it told rightly whether a magnet has a net moment or is an antiferromagnet in 4 of 7, gave moments to 7 of 18 that have no magnetic order, and made weak magnets' moments several times too large. Its competing phases and elements may have used any of our builds. Put on one zero, their energies agreed within 0.13 meV per atom in nine of ten, but about one magnetic run in fifty ended in another state."}, "notes": ["The moments are spins alone, and a site's is that within a sphere whose radius is about 0.4 of its atom's shortest bond.", "A label such as Y1 counts that element's sites, in the structure's order.", "The values with spin–orbit coupling rest on a further run, with no atom moved and the spins started along c. All the others leave it out.", "r²SCAN+rVV10 can give a metal moments that are too large, or that the real one lacks, and can choose the wrong order."], "caution": "Some of these results are doubtful; see the notes after them.", "values": {"magnetic_order": "ferromagnetic", "kind_of_order_is_decided_in_this_method": true, "net_moment_μB_per_formula_unit": 5.98, "magnetisation_T": 0.27, "site_moments_μB": {"Y1": 0.51, "Y2": 0.37, "Ga": -0.11}, "spin_polarisation_at_fermi_level_percent": -65, "with_spin_orbit": {"sizes_of_spin_moments_μB": {"Y": {"from": 0.37, "to": 0.52}}, "net_spin_moment_μB_per_formula_unit": 6.02}, "without_it_on_the_same_k_points": {"sizes_of_spin_moments_μB": {"Y": {"from": 0.37, "to": 0.52}}, "net_spin_moment_μB_per_formula_unit": 6.0}, "list_of_orders": [{"order": "parallel spins", "energy_meV_per_magnetic_atom": 0}, {"order": "spins opposed in 2/3 of the Y1–Y2 pairs at 3.66 Å, 2/3 of the Y1–Y1 pairs at 4.34 Å and none of the Y2–Y2 pairs at 4.38 Å (0.2 to 0.5 μB on Y)", "energy_meV_per_magnetic_atom": 18.2}, {"order": "spins opposed in none of the Y1–Y2 pairs at 3.66 Å, 1/3 of the Y1–Y1 pairs at 4.34 Å and none of the Y2–Y2 pairs at 4.38 Å (0.4 μB on only 2/3 of the Y)", "energy_meV_per_magnetic_atom": 25}]}, "structure": {"cell": {"a": 8.23, "c": 4.382}, "sites": [["Y", "3f", 0.4039, 0, 0], ["Y", "3g", 0.7596, 0, 0.5], ["Ga", "1a", 0, 0, 0], ["Bi", "2d", "1/3", "2/3", 0.5]], "relaxed_in": "r²SCAN+rVV10", "starting_structure": "a calculated one, made by putting other elements into a structure from the Materials Project or the Crystallography Open Database and relaxing it with the learned potential PET-OMat"}, "ground_state": {"method": "r²SCAN+rVV10", "program": "dft", "energy_above_hull_meV_per_atom": 0}, "notes_on_the_results": {"notes": ["By their coarse meshes of k-points, the list's energies can be several meV off.", "The polarisation is averaged over about 0.1 eV, and is negative since it favours the minority spin.", "This is the lowest state found from 11 collinear starts. The list's distances and energies, per Y, are from rougher runs with fewer k-points, on the structure relaxed from parallel spins. With the two compared states relaxed and with the full k-points, the best other state lies 14.6 meV per Y higher. The list leaves out further states, from +29 up."]}}